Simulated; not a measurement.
{"formula": "PtTe", "space_group": "R-3m", "property": "relaxed structure and ground state", "method": {"name": "rVV10", "program": "VASP 6.6.1", "in_general": "The crystal is relaxed with density functional theory in VASP, a plane-wave PAW code, using rVV10, a nonlocal van der Waals functional, with spin. DFT starts from a learned potential's guess (PET-MAD or PET-OMat) where that lies near the starting structure, and from the starting structure too where the guess goes far. A few collinear magnetic orders are tried wherever a moment survives, and the relaxation keeps the starting symmetry unless such an order lowers it. All this is at 0 K, for perfectly ordered crystals, without zero-point energy, spin–orbit coupling or a Hubbard U. VASP gives the energies, forces and stresses, and our own optimiser moves the atoms and the cell, with the stress corrected for the finite cutoff."}, "values": {"volume_Å3_per_atom": 24.6, "density_g_per_cm3": 10.89, "formation_energy_eV_per_atom": -0.292, "band_gap_eV": 0.0, "magnetic_order": "none"}, "structure": {"cell": {"a": 4.049, "c": 20.784}, "sites": [["Pt", "6c", 0, 0, 0.1301], ["Te", "6c", 0, 0, 0.4023]], "relaxed_in": "rVV10", "starting_structure": "a measured one from the Crystallography Open Database", "before_relaxation": {"space_group": "R-3m", "cell": {"a": 3.963, "c": 19.98}, "sites": [["Pt", "6c", 0, 0, 0.13], ["Te", "6c", 0, 0, 0.402]]}}, "measured": ["Measured at an unlisted temperature: a = 3.963 Å and c = 19.980 Å (Zeitschrift für Kristallographie 193, 217, 1990; COD 8104022). The relaxed volume is 8.6% larger. In the measured cell, the relaxed fractional coordinates put every atom within 0.01 Å of its measured place."], "notes_on_the_results": {"notes": ["Relaxed PtTe: space group R-3m, 4 atoms in the primitive cell, 24.60 Å³ per atom, 10.89 g/cm³", "Neighbours: Pt has 3 Te at 2.66 Å and 3 Pt at 2.79 Å. Te has 3 Pt at 2.66 Å.", "The strongest bonds, judged by their lengths, form layers, and the shortest contact between those is Te–Te at 3.70 Å.", "Formation energy: −0.292 eV per atom, from fcc Pt (space group Fm-3m) and trigonal Te (space group P3_121).", "Magnetism: no moments. No lower state came from starting with parallel spins.", "Band gap (rVV10): none, so it is a metal. The density of states at the Fermi level, averaged over about 0.1 eV, is 0.54 per eV per atom."]}, "run_times": {"this_calculation": ["VASP, rVV10 single point, 3 runs (4 atoms, light settings): from 22 s (256 k-points) to 51 s (256 k-points, spin-polarised) on 16 vCPUs, summing to 1.7 min.", "The learned potential PET-OMat, finite-difference Hessian to precondition DFT's relaxation, 2 runs (4 atoms): 12 to 16 s each on 4 vCPUs (AMD EPYC).", "VASP, rVV10 relaxation, 2 runs (4 atoms, 4 steps): 2.0 min (242 k-points) and 4.6 min (1,323 k-points) on 16 vCPUs.", "VASP, rVV10 single point with band energies (4 atoms, 500 k-points, bands at 150 k-points): 61 s on 16 vCPUs (AMD EPYC).", "Together these used 2.5 vCPU-hours."]}}